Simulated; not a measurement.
{"formula": "Be2Am2GeO7", "space_group": "P-42_1m", "property": "magnetic ground state among collinear orders", "method": {"name": "r²SCAN", "program": "dft", "known_error": "On compounds of Ce, Yb and the actinides in our tests, it told rightly whether a magnet has a net moment or is an antiferromagnet in 29 of 41, and gave moments to 30 of 43 that have no magnetic order."}, "notes": ["The moments are spins alone, and a site's is that within a sphere whose radius is about 0.4 of its atom's shortest bond.", "A label such as O2 counts that element's sites, in the structure's order.", "The values with spin–orbit coupling rest on a further run, with no atom moved and the spins started along c. All the others leave it out.", "Nearly all the compounds of Am from which the hull is built are copies of like elements' compounds, so a missing competing phase is likelier than usual.", "A partly filled 5f shell has several states in r²SCAN, and a calculation can end in one that is up to 0.1 eV per atom above the lowest, with another gap and another ranking of the magnetic orders. In our tests against measurement, r²SCAN bound trivalent americium too weakly, by about 0.8 eV for each Am atom, and tetravalent by 0.4. So it can make americium divalent where it really isn't.", "The moments on americium are the spins alone, without the orbital moment. In trivalent americium, the usual kind, the orbital moment cancels the spin, so americium may really have no moment.", "r²SCAN puts the filled 5f levels of americium too high and the empty ones too low, so the real gap may be much wider than r²SCAN's, as it was by 1.5 to 2 eV in our tests of three dioxides.", "The ground state's two gaps alone don't show whether spin–orbit coupling has inverted the bands.", "With spin–orbit coupling a gap in r²SCAN is usually too narrow, unless the bands are inverted, so it needn't be nearer the real one than the gap without."], "caution": "Some of these results are doubtful; see the notes after them.", "structure": {"cell": {"a": 7.563, "c": 4.895}, "sites": [["Be", "4e", 0.1341, 0.6341, 0.0408], ["Am", "4e", 0.3405, 0.8405, 0.4999], ["Ge", "2a", 0, 0, 0], ["O", "2c", 0, 0.5, 0.1731], ["O", "4e", 0.142, 0.642, 0.7181], ["O", "8f", 0.077, 0.826, 0.2032]], "relaxed_in": "r²SCAN", "starting_structure": "a guess, made by putting other elements into another crystal's structure, with its cell estimated from like compounds, by learned potentials and a fit to DFT's volumes"}, "values": {"magnetic_order": "ferromagnetic", "kind_of_order_is_decided_in_this_method": false, "net_moment_μB_per_formula_unit": 12.0, "magnetisation_T": 1.0, "site_moments_μB": {"Am": 5.44, "O2": -0.03}, "with_spin_orbit": {"sizes_of_spin_moments_μB": {"Am": 5.27}, "net_spin_moment_μB_per_formula_unit": 11.69}, "without_it_on_the_same_k_points": {"sizes_of_spin_moments_μB": {"Am": 5.44}, "net_spin_moment_μB_per_formula_unit": 12.0}}, "ground_state": {"method": "r²SCAN", "program": "dft", "energy_above_hull_meV_per_atom": 0}, "notes_on_the_results": {"notes": ["By their coarse meshes of k-points, the list's energies can be several meV off.", "One compound that might be among its lowest competing phases, Am₂Ge₂O₇ (structure by analogy, space group P-1, with 132 atoms in its primitive cell), went uncalculated, so the energy above the hull may be too low.", "The magnetic order is undecided, since the lowest states are too close to rank with confidence. One of them has a net moment of 6.0 μB per formula unit, and the values are for another.", "This is the lowest state found from 12 collinear starts. The list's distances and energies, per Am, are from rougher runs with fewer k-points, on the structure relaxed from parallel spins. With the two compared states relaxed and with the full k-points, the best other state (spins opposed in half of the pairs at 3.41 Å, half at 4.02 Å and none at 4.90 Å) lies 0.8 meV per Am higher. The gap depends on the order: in r²SCAN and on the same k-points, another state, with a net moment of 6.0 μB per formula unit, has a gap that is 0.09 eV wider. The list leaves out further states, from +5.8 up."]}}